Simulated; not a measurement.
{"material": "amorphous Al₂Hf₂O₇ on monolayer MoTe₂", "family": "amorphous insulators on monolayer channels", "design": {"channel": "MoTe2", "host": "Al", "guest": "Hf", "share": 0.5, "nitrogen": 0}, "what": "one periodic stack of amorphous Al₂Hf₂O₇ and monolayer MoTe₂, with two interfaces", "formula": "Al28Hf28Mo12H8O102Te24", "method": "A stack is periodic, with one perfect trigonal prismatic sheet of 12 formula units between the two faces of a film of the insulator. The film was melted and quenched alone by the learned potential PET-MAD, with every mass set to 25 u, and four hydrogens on each face, which extra anions balance (two H₂O in an oxide). Restraints kept it within 21 Å, the anions apart, and each hydrogen on an anion near its face. That potential, with D3's dispersion, laid the sheet on the film and set the stack's height. Then r²SCAN+rVV10 relaxed its atoms for up to about eight steps at Γ, and r²SCAN at one other k-point lined up the sheet and the film's middle by the potentials at their atoms. The insulator's edges are medians over 6 cells of the glass alone, which PET-MAD quenched and r²SCAN relaxed. They are from PBE0 with 1/ε∞ of exact exchange, in one snapshot of PET-MAD's zero-point and 300 K vibrations. The sheet is cut from the 2H crystal, as r²SCAN+rVV10 relaxes that. Its edges are the free sheet's in HSE06, each moved as spin–orbit coupling moves r²SCAN's. The code is our DFT code, but for the crystal, the spin–orbit shifts and the glass's ε∞, which are VASP's.", "check_against_measurements": {"summary": "This method failed its check, against 20 barriers for holes by photoemission on MoS₂ and WS₂ of one or more layers. A change of insulator was 1.31 eV off (root mean square), where 0.5 was allowed and predicting no change gives 1.28. The values were 1.0 eV off, and the worst, one each of TiO₂ and ZnO, 2.5 eV. Three changes of channel on silica were 0.95 eV off, against 0.57. Six conduction edges by internal photoemission were from 0.4 eV too low to 1.4 eV too high. These figures are from before hydrogen was tethered to the anions in the melt. The channel's gap, which the barrier for electrons subtracts, is unchecked, as are the density, the permittivity and the bonds.", "properties": {}}, "caveats": ["The barriers rest on the dipoles of the film's faces, which the potential and the assumed amount of hydrogen set, and the standard errors leave that out. The potential feels no long-range field, and nothing keeps a film unpolarised. So a stack's barriers are for the film's middle, between faces whose own can differ by 2 eV. An insulator that is grown on a sheet may meet it quite differently, and its screening of the sheet's gap isn't included.", "A stack has a gap if r²SCAN gives it over 0.3 eV at its one k-point. The others are averaged in, and the mean is unsound if they are the majority.", "By our own rule, a cell is partly crystallised if its cations' strongest Bragg peak is over half a perfect crystal's. Glassy ones have 0.15 to 0.4 of it, and some lie between.", "The hybrid's gaps of these glasses can miss those of real films by about 2 eV either way. Silica's is 9.9 eV against a measured 8.9 (Afanas'ev and Stesmans, 2000).", "The quick quench leaves defects in some films, such as molecules of water, or silicon with under four anions."], "this_stack": {"electron_barrier_ev": 1.494, "hole_barrier_ev": 3.775, "r2scan_gap_at_one_k_point_ev": 1.53}, "mean_of_all_stacks": {"electron_barrier_ev": 1.76, "hole_barrier_ev": 3.509, "percent_with_a_gap": 100.0}, "partly_crystallised": false, "strongest_bragg_peak_of_the_cations": 0.174, "closest_pair_across_without_hydrogen": {"atoms": "Te–O", "angstrom": 3.01}, "hydrogens_on_no_anion": 0, "oxygens_with_two_or_more_hydrogens": 0, "quench_ps": 14.1, "structure_from_learned_potential": {"lattice_angstrom": [[12.271, 0.0, 0.0], [-6.135, 10.627, 0.0], [0.0, 0.0, 26.48]], "sites_fractional": [["Mo", 0.164, 0.6741, 0.0548], ["Te", 0.8309, 0.3391, 0.9882], ["Te", 0.831, 0.342, 0.1232], ["Mo", 0.3282, 0.0056, 0.0572], ["Te", 0.9971, 0.674, 0.9862], ["Te", 0.9978, 0.6757, 0.1213], ["Mo", 0.1642, 0.1741, 0.0554], ["Te", 0.8298, 0.8407, 0.9863], ["Te", 0.8306, 0.84, 0.1223], ["Mo", 0.3306, 0.5078, 0.0551], ["Te", 0.9975, 0.1739, 0.9877], ["Te", 0.9974, 0.1737, 0.1234], ["Mo", 0.4975, 0.8406, 0.0558], ["Te", 0.163, 0.5061, 0.9875], ["Te", 0.1641, 0.5081, 0.1232], ["Mo", 0.496, 0.3397, 0.0553], ["Te", 0.1652, 0.0078, 0.9871], ["Te", 0.161, 0.0062, 0.1237], ["Mo", 0.6638, 0.6743, 0.0545], ["Te", 0.3305, 0.3403, 0.9873], ["Te", 0.3307, 0.3419, 0.1231], ["Mo", 0.8306, 0.0072, 0.0553], ["Te", 0.4969, 0.6743, 0.9873], ["Te", 0.4976, 0.6735, 0.1232], ["Mo", 0.6629, 0.1736, 0.0563], ["Te", 0.331, 0.8419, 0.9882], ["Te", 0.3304, 0.8389, 0.1239], ["Mo", 0.8313, 0.5075, 0.0544], ["Te", 0.4924, 0.1695, 0.9899], ["Te", 0.4964, 0.1745, 0.1243], ["Mo", 0.997, 0.8416, 0.054], ["Te", 0.6632, 0.5061, 0.9868], ["Te", 0.6647, 0.5075, 0.1216], ["Mo", 0.9977, 0.3405, 0.0559], ["Te", 0.6635, 0.0076, 0.9879], ["Te", 0.664, 0.0073, 0.1238], ["O", 0.3851, 0.7567, 0.4482], ["Hf", 0.5991, 0.0485, 0.5138], ["O", 0.1965, 0.6718, 0.2422], ["Al", 0.4291, 0.0407, 0.7701], ["Al", 0.4188, 0.2649, 0.3747], ["Al", 0.8388, 0.1284, 0.5985], ["O", 0.5219, 0.0389, 0.346], ["Hf", 0.4911, 0.7154, 0.5589], ["O", 0.4632, 0.1831, 0.8024], ["Al", 0.1945, 0.4633, 0.5307], ["O", 0.9624, 0.7261, 0.5081], ["Hf", 0.4534, 0.871, 0.3881], ["O", 0.6339, 0.2957, 0.9024], ["O", 0.89, 0.0339, 0.5692], ["O", 0.4974, 0.8839, 0.2641], ["O", 0.009, 0.5965, 0.5866], ["Hf", 0.7386, 0.5352, 0.6965], ["O", 0.1965, 0.7556, 0.529], ["O", 0.5367, 0.244, 0.4056], ["Hf", 0.8621, 0.5456, 0.2941], ["O", 0.3665, 0.9348, 0.6611], ["O", 0.0172, 0.2578, 0.7321], ["O", 0.7204, 0.8263, 0.3032], ["O", 0.8555, 0.4738, 0.7246], ["O", 0.7464, 0.4853, 0.615], ["O", 0.455, 0.4669, 0.7292], ["O", 0.1516, 0.1603, 0.6049], ["Al", 0.0324, 0.6713, 0.3914], ["O", 0.5508, 0.6694, 0.4826], ["Hf", 0.5856, 0.0782, 0.6562], ["O", 0.5688, 0.0176, 0.4371], ["O", 0.5178, 0.0008, 0.5852], ["O", 0.4001, 0.9456, 0.5058], ["Hf", 0.0308, 0.6227, 0.7235], ["O", 0.9607, 0.9359, 0.7679], ["O", 0.0405, 0.4545, 0.682], ["O", 0.7144, 0.5574, 0.3398], ["O", 0.7654, 0.2388, 0.4061], ["Hf", 0.2, 0.1901, 0.4812], ["O", 0.9758, 0.2395, 0.6292], ["O", 0.9473, 0.5857, 0.2303], ["Hf", 0.2294, 0.9967, 0.6748], ["Al", 0.0986, 0.5534, 0.6258], ["Hf", 0.8931, 0.6803, 0.5856], ["O", 0.0809, 0.0283, 0.69], ["O", 0.2712, 0.02, 0.5973], ["Al", 0.175, 0.8674, 0.7812], ["O", 0.6014, 0.2174, 0.5041], ["O", 0.5459, 0.9045, 0.7006], ["O", 0.3343, 0.5996, 0.5192], ["O", 0.061, 0.6518, 0.3282], ["O", 0.5706, 0.3815, 0.5495], ["Hf", 0.2127, 0.9608, 0.3736], ["Hf", 0.5147, 0.3139, 0.4781], ["Al", 0.7864, 0.9554, 0.5187], ["O", 0.5543, 0.12, 0.727], ["Al", 0.2226, 0.7302, 0.3033], ["O", 0.72, 0.0261, 0.6393], ["O", 0.3507, 0.7289, 0.3357], ["Al", 0.8707, 0.6729, 0.812], ["O", 0.9208, 0.9855, 0.417], ["Al", 0.4419, 0.5056, 0.7924], ["O", 0.1524, 0.9381, 0.8328], ["Al", 0.2767, 0.8043, 0.47], ["Hf", 0.4134, 0.2702, 0.7478], ["O", 0.0287, 0.6981, 0.792], ["O", 0.7885, 0.8692, 0.6869], ["O", 0.4607, 0.3894, 0.6295], ["Hf", 0.378, 0.7725, 0.6697], ["O", 0.6089, 0.3635, 0.7272], ["Al", 0.0296, 0.0189, 0.5806], ["Al", 0.1455, 0.3019, 0.6074], ["O", 0.4764, 0.3468, 0.3162], ["O", 0.844, 0.4553, 0.5171], ["O", 0.8136, 0.8388, 0.499], ["Al", 0.9322, 0.2909, 0.6845], ["O", 0.0656, 0.0219, 0.5145], ["O", 0.288, 0.494, 0.4237], ["Hf", 0.8905, 0.1545, 0.4184], ["O", 0.9732, 0.8657, 0.6084], ["O", 0.2929, 0.2281, 0.2378], ["O", 0.304, 0.899, 0.4131], ["O", 0.533, 0.7414, 0.6396], ["O", 0.7231, 0.2851, 0.8], ["O", 0.5104, 0.5907, 0.2837], ["O", 0.1791, 0.6848, 0.666], ["O", 0.7561, 0.1911, 0.5663], ["Hf", 0.5315, 0.7571, 0.2983], ["O", 0.1451, 0.464, 0.5914], ["O", 0.8888, 0.7919, 0.8527], ["O", 0.7707, 0.2386, 0.686], ["Al", 0.3982, 0.6203, 0.4572], ["O", 0.7585, 0.5283, 0.8338], ["O", 0.0861, 0.4625, 0.4872], ["O", 0.6414, 0.5003, 0.4547], ["Hf", 0.3279, 0.8976, 0.5752], ["O", 0.7874, 0.0436, 0.3645], ["O", 0.1231, 0.6758, 0.4412], ["O", 0.835, 0.3878, 0.3155], ["O", 0.2777, 0.8956, 0.3098], ["Al", 0.6963, 0.6701, 0.4864], ["Al", 0.6038, 0.1455, 0.3961], ["O", 0.3084, 0.1315, 0.3401], ["O", 0.8782, 0.5338, 0.3992], ["O", 0.4806, 0.3972, 0.8156], ["Hf", 0.9259, 0.8394, 0.6999], ["O", 0.277, 0.6804, 0.8678], ["O", 0.335, 0.8609, 0.7818], ["O", 0.4884, 0.5632, 0.5808], ["Hf", 0.4495, 0.5374, 0.661], ["Al", 0.3841, 0.1994, 0.2783], ["O", 0.787, 0.7241, 0.4214], ["O", 0.9133, 0.6744, 0.665], ["Hf", 0.629, 0.3542, 0.8333], ["O", 0.6279, 0.8938, 0.5365], ["Al", 0.0095, 0.9315, 0.8318], ["Hf", 0.1923, 0.4368, 0.7284], ["O", 0.0831, 0.2412, 0.4421], ["O", 0.5626, 0.2167, 0.6181], ["O", 0.3566, 0.1809, 0.6764], ["O", 0.2888, 0.4893, 0.7954], ["Al", 0.7481, 0.5687, 0.4041], ["Hf", 0.3182, 0.6778, 0.7986], ["O", 0.9976, 0.3593, 0.3917], ["O", 0.1906, 0.3197, 0.5362], ["O", 0.7919, 0.0774, 0.481], ["O", 0.2388, 0.2569, 0.7557], ["O", 0.7247, 0.6358, 0.5513], ["O", 0.0336, 0.8162, 0.3913], ["O", 0.1079, 0.8291, 0.7161], ["O", 0.694, 0.5015, 0.2518], ["O", 0.453, 0.1172, 0.2565], ["Al", 0.5832, 0.5044, 0.2967], ["Hf", 0.7601, 0.8731, 0.3729], ["O", 0.2462, 0.3961, 0.6612], ["O", 0.3534, 0.2125, 0.522], ["O", 0.3595, 0.7506, 0.595], ["O", 0.2879, 0.0289, 0.7481], ["O", 0.3515, 0.6161, 0.7077], ["O", 0.1558, 0.5791, 0.7619], ["Hf", 0.4044, 0.224, 0.6001], ["O", 0.4985, 0.6714, 0.8065], ["Al", 0.6067, 0.513, 0.5926], ["Al", 0.1282, 0.4047, 0.4312], ["O", 0.8138, 0.6804, 0.7478], ["Hf", 0.0657, 0.1233, 0.7499], ["O", 0.6405, 0.5982, 0.656], ["Hf", 0.9782, 0.8843, 0.4583], ["Al", 0.7015, 0.2845, 0.7362], ["O", 0.0473, 0.0986, 0.8318], ["Al", 0.6605, 0.8786, 0.6692], ["O", 0.1678, 0.0363, 0.4323], ["Al", 0.4462, 0.989, 0.2853], ["O", 0.5707, 0.7989, 0.376], ["Hf", 0.7146, 0.3369, 0.5644], ["Hf", 0.023, 0.5918, 0.5079], ["Al", 0.8704, 0.3813, 0.3784], ["O", 0.3638, 0.2931, 0.4319], ["H", 0.038, 0.6147, 0.2281], ["H", 0.6875, 0.495, 0.2154], ["H", 0.2634, 0.7133, 0.2181], ["H", 0.2461, 0.1648, 0.2129], ["H", 0.585, 0.7336, 0.8126], ["H", 0.6539, 0.2293, 0.9017], ["H", 0.2247, 0.708, 0.8839], ["H", 0.1154, 0.1591, 0.8524]]}, "structure_after_r2scan": {"lattice_angstrom": [[12.271, 0.0, 0.0], [-6.135, 10.627, 0.0], [0.0, 0.0, 26.48]], "sites_fractional": [["Mo", 0.1212, 0.7326, 0.0587], ["Te", 0.7894, 0.3982, 0.9905], ["Te", 0.7872, 0.3956, 0.1268], ["Mo", 0.2886, 0.0618, 0.0596], ["Te", 0.9542, 0.7298, 0.9898], ["Te", 0.9543, 0.7313, 0.1267], ["Mo", 0.1212, 0.2323, 0.0585], ["Te", 0.7868, 0.8955, 0.9898], ["Te", 0.7874, 0.8962, 0.1273], ["Mo", 0.2901, 0.5619, 0.058], ["Te", 0.9535, 0.2287, 0.9903], ["Te", 0.9538, 0.2289, 0.127], ["Mo", 0.4511, 0.8942, 0.0592], ["Te", 0.1208, 0.5633, 0.9916], ["Te", 0.121, 0.5616, 0.1243], ["Mo", 0.451, 0.3943, 0.0588], ["Te", 0.1212, 0.0629, 0.9915], ["Te", 0.1194, 0.0627, 0.1255], ["Mo", 0.6218, 0.7317, 0.0588], ["Te", 0.2876, 0.3957, 0.9896], ["Te", 0.2871, 0.3966, 0.1273], ["Mo", 0.7889, 0.0616, 0.0587], ["Te", 0.4555, 0.7304, 0.9907], ["Te", 0.4536, 0.7285, 0.1269], ["Mo", 0.6209, 0.2324, 0.0582], ["Te", 0.2876, 0.8969, 0.9904], ["Te", 0.2869, 0.8955, 0.128], ["Mo", 0.7903, 0.5636, 0.0588], ["Te", 0.4511, 0.2284, 0.9911], ["Te", 0.4553, 0.2306, 0.127], ["Mo", 0.951, 0.8944, 0.0582], ["Te", 0.6211, 0.5625, 0.9913], ["Te", 0.6206, 0.5622, 0.1257], ["Mo", 0.9519, 0.3935, 0.0586], ["Te", 0.6199, 0.062, 0.9922], ["Te", 0.6207, 0.0636, 0.126], ["O", 0.3966, 0.7478, 0.4464], ["Hf", 0.6089, 0.0371, 0.5127], ["O", 0.2112, 0.6616, 0.242], ["Al", 0.4383, 0.0259, 0.7685], ["Al", 0.4308, 0.2546, 0.3739], ["Al", 0.8497, 0.1171, 0.5975], ["O", 0.534, 0.0316, 0.3453], ["Hf", 0.5012, 0.7052, 0.5582], ["O", 0.4722, 0.1674, 0.8012], ["Al", 0.2062, 0.4536, 0.5294], ["O", 0.9723, 0.7149, 0.5061], ["Hf", 0.4614, 0.8616, 0.3856], ["O", 0.6204, 0.2697, 0.9014], ["O", 0.9002, 0.0224, 0.568], ["O", 0.5097, 0.8741, 0.2663], ["O", 0.0215, 0.5876, 0.5855], ["Hf", 0.7465, 0.5226, 0.6963], ["O", 0.2065, 0.7451, 0.5279], ["O", 0.5471, 0.2323, 0.4056], ["Hf", 0.8766, 0.5367, 0.2912], ["O", 0.3732, 0.9219, 0.6594], ["O", 0.0259, 0.246, 0.7306], ["O", 0.7314, 0.8158, 0.3032], ["O", 0.863, 0.4588, 0.7232], ["O", 0.7553, 0.4733, 0.6144], ["O", 0.4581, 0.4512, 0.7282], ["O", 0.161, 0.1492, 0.604], ["Al", 0.0436, 0.6606, 0.3903], ["O", 0.5624, 0.6598, 0.4815], ["Hf", 0.5973, 0.0678, 0.6547], ["O", 0.5793, 0.0067, 0.436], ["O", 0.5275, 0.9888, 0.5844], ["O", 0.4112, 0.9328, 0.5054], ["Hf", 0.0393, 0.6095, 0.7226], ["O", 0.9642, 0.9225, 0.7669], ["O", 0.0504, 0.4436, 0.6804], ["O", 0.7293, 0.5473, 0.3385], ["O", 0.7775, 0.2296, 0.4053], ["Hf", 0.2115, 0.1795, 0.4801], ["O", 0.9864, 0.2301, 0.6276], ["O", 0.965, 0.5803, 0.2284], ["Hf", 0.2373, 0.986, 0.6734], ["Al", 0.1107, 0.5437, 0.6248], ["Hf", 0.9028, 0.6675, 0.585], ["O", 0.0884, 0.0165, 0.6898], ["O", 0.2805, 0.0088, 0.596], ["Al", 0.1828, 0.8544, 0.78], ["O", 0.6119, 0.2063, 0.5035], ["O", 0.5558, 0.8943, 0.6989], ["O", 0.3451, 0.5911, 0.518], ["O", 0.0723, 0.6413, 0.3272], ["O", 0.5816, 0.3713, 0.5484], ["Hf", 0.2237, 0.9508, 0.3732], ["Hf", 0.5253, 0.3033, 0.4774], ["Al", 0.7969, 0.9444, 0.5173], ["O", 0.5626, 0.1077, 0.725], ["Al", 0.235, 0.7181, 0.3028], ["O", 0.7319, 0.015, 0.6386], ["O", 0.36, 0.7131, 0.3359], ["Al", 0.8785, 0.6566, 0.8121], ["O", 0.9306, 0.9759, 0.4175], ["Al", 0.4491, 0.4907, 0.7919], ["O", 0.1584, 0.9299, 0.829], ["Al", 0.2882, 0.794, 0.4693], ["Hf", 0.4205, 0.2537, 0.7478], ["O", 0.0376, 0.6846, 0.7906], ["O", 0.7954, 0.8529, 0.6845], ["O", 0.4691, 0.3782, 0.6277], ["Hf", 0.3872, 0.7613, 0.6695], ["O", 0.6165, 0.3498, 0.7257], ["Al", 0.0397, 0.0074, 0.5796], ["Al", 0.1559, 0.2917, 0.6063], ["O", 0.4913, 0.3361, 0.3157], ["O", 0.8548, 0.4467, 0.5181], ["O", 0.8245, 0.8275, 0.4984], ["Al", 0.9422, 0.2805, 0.6831], ["O", 0.0768, 0.0112, 0.5137], ["O", 0.2993, 0.483, 0.4238], ["Hf", 0.9019, 0.1444, 0.4178], ["O", 0.9862, 0.8543, 0.6072], ["O", 0.2994, 0.2248, 0.2419], ["O", 0.3157, 0.8923, 0.4138], ["O", 0.5414, 0.7298, 0.6389], ["O", 0.7306, 0.2689, 0.7984], ["O", 0.523, 0.5787, 0.2843], ["O", 0.1883, 0.6736, 0.6658], ["O", 0.7654, 0.1797, 0.5663], ["Hf", 0.5421, 0.7445, 0.2982], ["O", 0.1569, 0.4545, 0.5901], ["O", 0.8957, 0.7768, 0.8514], ["O", 0.7802, 0.2276, 0.684], ["Al", 0.4101, 0.612, 0.456], ["O", 0.7679, 0.5102, 0.8326], ["O", 0.0964, 0.4512, 0.4861], ["O", 0.6534, 0.4902, 0.4538], ["Hf", 0.3376, 0.886, 0.5748], ["O", 0.7989, 0.0342, 0.3637], ["O", 0.1359, 0.6657, 0.4399], ["O", 0.8496, 0.3802, 0.3142], ["O", 0.2925, 0.8835, 0.3115], ["Al", 0.7075, 0.6593, 0.4854], ["Al", 0.6159, 0.1356, 0.3956], ["O", 0.3209, 0.1207, 0.3397], ["O", 0.8904, 0.5231, 0.3998], ["O", 0.4894, 0.3822, 0.8136], ["Hf", 0.9343, 0.8272, 0.6996], ["O", 0.2807, 0.6599, 0.8672], ["O", 0.3425, 0.8469, 0.7802], ["O", 0.4989, 0.5531, 0.5796], ["Hf", 0.4581, 0.5252, 0.6603], ["Al", 0.3938, 0.1901, 0.2774], ["O", 0.7982, 0.7135, 0.4205], ["O", 0.9212, 0.6615, 0.6642], ["Hf", 0.6359, 0.3354, 0.833], ["O", 0.6388, 0.8828, 0.5358], ["Al", 0.0134, 0.9182, 0.8309], ["Hf", 0.2019, 0.4245, 0.7274], ["O", 0.0944, 0.2304, 0.4411], ["O", 0.5711, 0.205, 0.6169], ["O", 0.3637, 0.17, 0.675], ["O", 0.2956, 0.4742, 0.7943], ["Al", 0.7604, 0.5583, 0.4031], ["Hf", 0.3237, 0.6619, 0.7993], ["O", 0.0098, 0.3496, 0.3903], ["O", 0.2029, 0.3102, 0.5353], ["O", 0.8018, 0.0673, 0.4803], ["O", 0.2454, 0.2401, 0.7556], ["O", 0.7349, 0.6244, 0.5505], ["O", 0.0453, 0.8055, 0.3904], ["O", 0.1163, 0.8176, 0.7149], ["O", 0.7068, 0.4919, 0.2498], ["O", 0.4602, 0.1061, 0.2553], ["Al", 0.5975, 0.4932, 0.2955], ["Hf", 0.7698, 0.8637, 0.3725], ["O", 0.2553, 0.3843, 0.6598], ["O", 0.364, 0.2017, 0.521], ["O", 0.3675, 0.7377, 0.5946], ["O", 0.2992, 0.0175, 0.746], ["O", 0.3591, 0.6033, 0.7066], ["O", 0.1632, 0.5642, 0.7613], ["Hf", 0.4132, 0.2125, 0.5994], ["O", 0.5047, 0.657, 0.8047], ["Al", 0.6158, 0.5015, 0.5916], ["Al", 0.1393, 0.3938, 0.4298], ["O", 0.8234, 0.6665, 0.7474], ["Hf", 0.0717, 0.1105, 0.7499], ["O", 0.6485, 0.5846, 0.6554], ["Hf", 0.9894, 0.8737, 0.4576], ["Al", 0.7124, 0.2747, 0.7348], ["O", 0.0485, 0.0844, 0.8312], ["Al", 0.6695, 0.8669, 0.668], ["O", 0.1783, 0.0257, 0.4316], ["Al", 0.4588, 0.9812, 0.2842], ["O", 0.5813, 0.7906, 0.3756], ["Hf", 0.7233, 0.3251, 0.564], ["Hf", 0.0339, 0.582, 0.5065], ["Al", 0.8829, 0.3717, 0.377], ["O", 0.3746, 0.2824, 0.4309], ["H", 0.0542, 0.6033, 0.2252], ["H", 0.6989, 0.4863, 0.2135], ["H", 0.2794, 0.6886, 0.2185], ["H", 0.2471, 0.1721, 0.2151], ["H", 0.5888, 0.7193, 0.8145], ["H", 0.6181, 0.1914, 0.9076], ["H", 0.2205, 0.6319, 0.8945], ["H", 0.1095, 0.1454, 0.854]]}, "definitions": "The barrier for holes is the channel's valence edge less the insulator's, and that for electrons is the insulator's conduction edge less the channel's. By our own rule, the glass's valence edge passes over one filled level for every 20 anions, which in oxides usually puts it 0.2 to 0.7 eV under the highest, and with nitrogen can put it further. Its conduction edge passes over up to as many empty levels that are spread over fewer than ten atoms.", "run_times": ["r²SCAN and HSE06 on the channel in our DFT code, 2 runs (3 to 12 atoms): 17 to 235 s each on 16 vCPUs (AMD EPYC, Intel Xeon).", "melt, quench and vibrations of the glass with PET-MAD, 6 runs (110 atoms): 1,183 to 3,055 s each on 4 vCPUs (AMD EPYC, Intel Xeon).", "r²SCAN relaxation of the glass in our DFT code, 6 runs (110 atoms): 103 to 421 s each on 16 vCPUs (AMD EPYC, Intel Xeon).", "levels of the glass in our DFT code, once with HSE06 and twice with dielectric-dependent PBE0, 6 runs (110 atoms): 289 to 497 s each on 16 vCPUs (AMD EPYC).", "melt and quench of the film with PET-MAD, 16 runs (166 atoms): 999 to 2,696 s each on 4 vCPUs (AMD EPYC, Intel Xeon).", "relaxation of the sheet on the film with PET-MAD and D3, 16 runs (202 atoms): 389 to 1,817 s each on 4 vCPUs (AMD EPYC, Intel Xeon).", "r²SCAN+rVV10 relaxation of the stack in our DFT code, 16 runs (202 atoms): 135 to 577 s each on 16 vCPUs (AMD EPYC, Intel Xeon)."]}